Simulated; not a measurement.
{"formula": "CdIn2GeAs4", "space_group": "I-42m", "property": "point defect", "of": {"defect": "Ge vacancy"}, "method": {"name": "HSE06 supercell at one k-point, with the atoms held where r²SCAN+rVV10 left them after a search in PBEsol, and corrected for its size", "program": "VASP 6.6.1, with our DFT code for the band gap and the permittivities, our DFT code for the step to the valence-band top, and pydefect 0.10.1 for the correction", "known_error": "This sort of defect wasn't checked systematically, but donors' levels deeper than 0.1 eV were 0.3 eV from measured ones on average, and anion vacancies' 0.5 eV. Any check of this hybrid's levels against measurement, here or in the notes, used r²SCAN's step from the supercell's highest filled level to the valence-band top. None was repeated with the hybrid's own step, which is used here. That step is calculated in our DFT code, and is taken to be the same in VASP."}, "caution": "Some of these results are doubtful; see the notes after them.", "structure": {"cell": {"a": 6.024, "c": 11.69}, "sites": [["Cd", "2a", 0, 0, 0], ["In", "4d", 0, 0.5, 0.25], ["Ge", "2b", 0, 0, 0.5], ["As", "8i", 0.235, 0.235, 0.3811]], "relaxed_in": "r²SCAN+rVV10", "starting_structure": "a calculated one from the Alexandria database"}, "values": {"host_band_gap_eV": 0.47, "stable_charges": [2, 0], "transition_levels": [{"charges": "+2/0", "above_valence_band_eV": 0.24, "below_conduction_band_eV": 0.22}]}, "ground_state": {"method": "r²SCAN+rVV10", "program": "our DFT code", "energy_above_hull_meV_per_atom": 6, "magnetic_order": "none"}, "notes_on_the_results": {"notes": ["Charges from +2 to −4 were calculated, in a supercell of 48 atoms whose images lie 11.2 Å apart. There, at one mean-value k-point, away from Γ, VASP relaxed 33 defect structures with PBEsol, and then, with r²SCAN+rVV10, the best at each charge that the defect held. A relaxation stops, often at its first step in the second functional, once it is predicted to gain under 4 meV more in the first or 8 meV in the second, and that gain is counted. One that runs out of steps may have up to 50 meV left. The size correction (after Kumagai and Oba) uses a static permittivity of 15.4 to 15.5 by axis, from our DFT code's perturbation theory with r²SCAN. That functional gives this crystal a direct gap of only 0.16 eV, so the permittivity is a rough one, from a coarse k-mesh that avoids the points of high symmetry.", "VASP then ran HSE06 on three of the defect's structures and on the perfect cell, with the atoms held. Those are the states that were stable in r²SCAN or might become so, and the hybrid hasn't tested any other charge. The valence-band top is the perfect cell's highest level, moved by HSE06's own step from its k-point to the true top, and the gap of 0.5 eV is HSE06's by our DFT code. The step from the perfect cell's highest filled level to the valence-band top is 0.33 eV, by two HSE06 runs in our DFT code on r²SCAN+rVV10's structures: the perfect supercell at its one k-point, and the crystal's own cell on a k-mesh. Having only one k-point shifts that level, usually downwards through the exact exchange, and counting the step from it cancels that error.", "As the Fermi level rises through the gap, the defect's charge goes from +2 to 0. (+2/0) lies 0.24 eV above the valence-band top and 0.22 eV below the conduction-band bottom. It takes more than one electron at once (negative U), and there the charge +1 lies 0.21 eV higher by a hydrogen-like estimate. No negative state was found to be stable in the gap.", "Counting from the valence-band top, the study from r²SCAN+rVV10's energies, in the same gap, has (+2/0) at 0.08 eV.", "At a charge of 0, one As atom nearby moves 2.3 Å, into the empty site, and then has 3 As at 2.47 Å. At a charge of +2, one As atom nearby moves 2.2 Å, into the empty site, and then has 3 As at 2.46 Å.", "At a charge of −2 or above, the vacancy's holes can bond the anions around it in many ways. So further starting structures brought those anions together, or moved one towards the empty site. The most promising new structures, if any, were also relaxed in r²SCAN+rVV10, and count where it finds them clearly lower. A still lower one isn't ruled out. That near the valence-band top, and at so high a charge, (+2/0) may not lie in the gap at all, given the error of the correction for the cell's size.", "At a charge of 0 and +2 it has in effect become As on Ge's site beside a vacancy of As. No barrier to that change was calculated, so a plain vacancy may persist, with other levels. Only the nearest neighbours are listed, so longer bonds may be left out.", "The remaining notes are on the crystal's structure and ground state.", "In r²SCAN+rVV10, a gap as narrow as this crystal's is often half the real one, or less."]}, "run_times": {"this_property": ["Our DFT code, r²SCAN single point, 2 runs (8 atoms): 11 s (75 k-points) and 14 s (200 k-points) on 4 vCPUs (AMD EPYC).", "Our DFT code, r²SCAN single point with band energies, 5 runs (8 atoms, 5×5×5 k-mesh): from 8 s (bands at 4 k-points) to 22 s (bands at 70 k-points) on 4 vCPUs (AMD EPYC), summing to 64 s.", "Our DFT code, HSE06 single point (8 atoms, 75 k-points): 41 s on 16 vCPUs (AMD EPYC).", "Our DFT code, HSE06 single point with band energies (8 atoms, 75 k-points, bands at 3 k-points): 69 s on 16 vCPUs (AMD EPYC).", "Our DFT code, r²SCAN DFPT permittivity and Born charges with their ground state (8 atoms, 75 k-points): 11 min on 4 vCPUs (AMD EPYC).", "Our DFT code, r²SCAN DFPT Γ-point phonons with their ground state (8 atoms, 75 k-points): 10 min on 16 vCPUs (AMD EPYC).", "pydefect, finite-size charge corrections, 36 runs: 2 to 4 s each on 4 vCPUs, summing to 84 s.", "Our DFT code, HSE06 single point of the perfect supercell for the step to the valence-band top (48 atoms, 1 k-point): 23 s on 16 vCPUs (Intel Xeon).", "Our DFT code, HSE06 single point with band edges for the step to the valence-band top (8 atoms, 125 k-points): 26 s on 16 vCPUs (Intel Xeon).", "Its runs, timed or not, include those on the perfect crystal, and the semilocal search for the defect's structures."]}}